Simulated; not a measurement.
{"formula": "C8H5ClN4", "space_group": "P-1", "property": "effective masses", "method": {"name": "r²SCAN+rVV10 without spin–orbit coupling or phonons, as the bare bands' conductivity masses, averaged over each edge's carriers at 300 K", "program": "The DFT code and BoltzTraP2 26.3.1", "known_error": "We have no test on crystals of molecules or on bands as narrow as its electrons', whose masses depend strongly on the functional, and whose real carriers often hop as small polarons."}, "notes": ["A carrier's mass is the harmonic mean over directions.", "The distance to the next band is the least at one k-point, among the states within 0.1 eV of the edge.", "Values are capped at 50 mₑ. A heavier mass is only rough, and the interpolation's noise can make it far too light.", "Coordinates of k are in the reciprocal axes of the conventional cell.", "The remaining notes are on the crystal's structure and ground state.", "In a crystal of molecules, the gap in r²SCAN+rVV10 was typically 35 to 45% narrower than by G₀W₀ in our tests."], "caution": "Some of these results are doubtful; see the notes after them.", "values": {"electron_mass_mₑ": 4.2, "electron_masses_by_direction_mₑ": {"at 3° from b": 2.1, "at 15° from the normal to the ab plane": 7.0, "at 17° from a": 10}, "electron_density_of_states_mass_mₑ": 5.9, "effective_density_of_conduction_states_at_300_K_per_cm3": 3.6e+20, "conduction_bottom_at": "zone-boundary point k = (0.5, 0, 0)", "distance_to_the_next_conduction_band_eV": 0.03, "hole_mass_mₑ": 2.3, "hole_masses_by_direction_mₑ": {"at 16° from [110]": 0.8, "at 29° from a": 14, "normal to the ab plane": "over 50"}, "hole_density_of_states_mass_mₑ": 5.2, "effective_density_of_valence_states_at_300_K_per_cm3": 3e+20, "valence_top_at": "Γ", "distance_to_the_next_valence_band_eV": 0.16}, "structure": {"cell": {"a": 3.658, "b": 9.909, "c": 11.19, "alpha": 103.35, "beta": 92.91, "gamma": 97.14}, "sites": [["C", "2i", 0.0322, 0.3094, 0.2514], ["C", "2i", 0.0396, 0.2598, 0.5614], ["C", "2i", 0.0445, 0.7639, 0.5725], ["C", "2i", 0.0997, 0.8368, 0.3735], ["C", "2i", 0.1815, 0.8124, 0.8163], ["C", "2i", 0.1972, 0.2997, 0.8018], ["C", "2i", 0.2638, 0.3795, 0.6306], ["C", "2i", 0.3259, 0.9067, 0.7508], ["H", "2i", 0.1525, 0.39, 0.208], ["H", "2i", 0.2336, 0.832, 0.9153], ["H", "2i", 0.2795, 0.9324, 0.4191], ["H", "2i", 0.3837, 0.4606, 0.5879], ["H", "2i", 0.502, 1.0037, 0.7957], ["N", "2i", 0.0239, 0.8168, 0.2524], ["N", "2i", 0.1034, 0.3346, 0.3732], ["N", "2i", 0.2604, 0.8831, 0.629], ["N", "2i", 0.3458, 0.4001, 0.7517], ["Cl", "2i", 0.3123, 0.322, 0.9576]], "relaxed_in": "r²SCAN+rVV10", "starting_structure": "a measured one from the Crystallography Open Database"}, "ground_state": {"method": "r²SCAN+rVV10", "program": "dft", "energy_above_hull_meV_per_atom": 319, "magnetic_order": "none"}, "notes_on_the_results": {"notes": ["Holes, whose edge lies at Γ: 0.80 mₑ at 16° from [110], 14.5 at 29° from a and 850 normal to the ab plane, with a harmonic mean of 2.27. Their density-of-states mass, with all bands and valleys, is 5.21 mₑ. At the edge's own wavevector, the next band lies 0.22 eV lower. Among the states within 0.1 eV of the edge, that vertical distance falls to about 0.16 eV.", "HSE06 puts the conduction bottom at Γ, so the electrons' masses may differ from these.", "The remaining notes are on the crystal's structure and ground state.", "Its volume ends 6% smaller than in the measured structure from which it began. The calculation leaves out thermal and zero-point expansion."]}, "run_times": {"this_property": ["r²SCAN+rVV10 single point with band energies, 6 runs (36 atoms, 24 k-points): from 9 s (bands at 1 k-point) to 32 s (bands at 320 k-points) on 16 vCPUs, summing to 2.0 min.", "BoltzTraP2, band interpolation and Boltzmann transport (36 atoms, 7 bands, 616 irreducible k-points): 8 s on 4 vCPUs (AMD EPYC).", "Together these used 33 vCPU-minutes."]}}